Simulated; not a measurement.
{"formula": "Ag2HgGeSeS3", "space_group": "Cm", "property": "spin–orbit splittings at the band edges", "method": {"name": "r²SCAN with spin–orbit coupling", "program": "dft", "known_error": "In our tests on 11 semiconductors with no atom heavier than tellurium, r²SCAN's split-off energies were typically 5% under the measured ones (in Carrier and Wei, arXiv:cond-mat/0403409), while its gaps are usually too narrow, and its spin splittings have had only one test against measurement (Sakano et al., arXiv:1205.3005)."}, "notes": ["The bands, and so the gap, were made self-consistent with spin–orbit coupling, with no atom moved.", "Coordinates of k are in the reciprocal axes of the conventional cell.", "The remaining notes are on the crystal's structure and ground state.", "The ground state's two gaps alone don't show whether spin–orbit coupling has inverted the bands.", "r²SCAN puts Cu's and Ag's filled d levels too high, so such a compound's gap is typically 0.6 to 1.1 eV too narrow, and can close."], "caution": "Some of these results are doubtful; see the notes after them.", "values": {"r²SCAN_gap_without_the_coupling_eV": 0.42, "r²SCAN_gap_with_the_coupling_eV": 0.42, "valence_top_at": "near k = (0.01, 0, 0)", "conduction_bottom_at": "near k = (0.01, 0, 0)", "valence_spin_splitting_meV": 4, "valence_spin_splitting_coefficient_α_eV_Å": 0.3, "conduction_spin_splitting_meV": 3, "conduction_spin_splitting_coefficient_α_eV_Å": 0.34}, "structure": {"cell": {"a": 8.126, "b": 7.98, "c": 7.122, "beta": 124.19}, "sites": [["Ag", "4b", 0, 0.2254, 0], ["Hg", "2a", 0.4699, 0, 0.4894], ["Ge", "2a", 0.9721, 0, 0.4809], ["Se", "2a", 0.3249, 0, 0.7403], ["S", "2a", 0.858, 0, 0.7019], ["S", "4b", 0.3693, 0.2762, 0.2513]], "relaxed_in": "r²SCAN", "starting_structure": "a calculated one from the Open Quantum Materials Database"}, "ground_state": {"method": "r²SCAN", "program": "dft", "energy_above_hull_meV_per_atom": 13, "magnetic_order": "none"}, "notes_on_the_results": {"notes": ["r²SCAN's gap with the coupling, 0.42 eV, is well under HSE06's with spin–orbit coupling, 1.03, which can make the spin splittings many times too large.", "Without the coupling, neither edge is a threefold level that lies clear of the other bands, so no split-off energy is given.", "Spins at the valence edge: the band's two branches lie 4.0 meV apart. The edge lies 0.028 Å⁻¹ from Γ, where time reversal makes them meet, and under 1 meV higher than the band there. Near Γ they part by 2αk, with a linear coefficient α of 0.30 eV Å along [0 1 0], 0.08 along [2 0 −1], and next to nothing at right angles to both. The spins keep mostly to one axis, along [1 0 0]. Their component along it makes up 94% of their squared length, with each direction of k weighted by its splitting squared.", "Spins at the conduction edge: the band's two branches lie 2.7 meV apart. The edge lies 0.004 Å⁻¹ from Γ, where time reversal makes them meet, and under 1 meV lower than the band there. Near Γ they part by 2αk, with a linear coefficient α of 0.34 eV Å roughly along [1 0 0], 0.21 along [0 1 0], and next to nothing at right angles to both. The spins circle round the point at right angles to k, in Rashba's pattern. Their component along any one axis makes up at most 71% of their squared length, with each direction of k weighted by its splitting squared."]}, "run_times": {"this_property": ["r²SCAN+SOC single point with band energies (8 atoms, 75 k-points, with a search for the band edges): 1.9 min on 16 vCPUs (AMD EPYC)."]}}